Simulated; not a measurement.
{"formula": "Mg30MnTiO32", "space_group": "P4/mmm", "property": "magnetic ground state among collinear orders", "method": {"name": "r²SCAN+U (U = 1.7 eV on Mn and 1.4 eV on Ti)", "program": "dft", "known_error": "On oxides and halides with a U in our tests, it told rightly whether a magnet has a net moment or is an antiferromagnet in 158 of 184, missed measured ordered moments by 0.3 μB on average, and gave an order to 10 of 11 that really have none. Its competing phases and elements may have used any of our builds. Put on one zero, their energies agreed within 0.13 meV per atom in nine of ten, but about one magnetic run in fifty ended in another state."}, "notes": ["The moments are spins alone, and a site's is that within a sphere whose radius is about 0.4 of its atom's shortest bond.", "A label such as O1 counts that element's sites, in the structure's order.", "In our tests on oxides, the gap in r²SCAN with a U missed measured ones by 0.5 eV on average, and was about as often too wide as too narrow."], "caution": "Some of these results are doubtful; see the notes after them.", "values": {"magnetic_order": "ferrimagnetic", "kind_of_order_is_decided_in_this_method": false, "net_moment_μB_per_formula_unit": 3.0, "magnetisation_T": 0.058, "site_moments_μB": {"Mn": 4.2, "Ti": -1.34, "O1": 0.04, "O5": 0.04}, "list_of_orders": [{"order": "spins opposed in all of the Mn–Ti pairs at 5.97 Å and all of the Mn–Mn pairs at 8.45 Å", "energy_meV_per_magnetic_atom": -0.7}, {"order": "the ground state's order (spins opposed in all of the Mn–Ti pairs at 5.97 Å and none of the Mn–Mn pairs at 8.45 Å)", "energy_meV_per_magnetic_atom": -0.7}, {"order": "spins opposed in half of the Mn–Ti pairs at 5.97 Å and all of the Mn–Mn pairs at 8.45 Å", "energy_meV_per_magnetic_atom": -0.3}, {"order": "parallel spins", "energy_meV_per_magnetic_atom": 0}]}, "structure": {"cell": {"a": 8.447, "c": 8.448}, "sites": [["Mg", "1a", 0, 0, 0], ["Mg", "1c", 0.5, 0.5, 0], ["Mg", "2e", 0, 0.5, 0.5], ["Mg", "2f", 0, 0.5, 0], ["Mg", "4j", 0.2499, 0.2499, 0], ["Mg", "4k", 0.2496, 0.2496, 0.5], ["Mg", "8s", 0.251, 0, 0.2488], ["Mg", "8t", 0.249, 0.5, 0.2488], ["Mn", "1b", 0, 0, 0.5], ["Ti", "1d", 0.5, 0.5, 0.5], ["O", "2g", 0, 0, 0.2432], ["O", "2h", 0.5, 0.5, 0.2424], ["O", "4i", 0, 0.5, 0.2483], ["O", "4l", 0.2506, 0, 0], ["O", "4m", 0.2558, 0, 0.5], ["O", "4n", 0.2492, 0.5, 0], ["O", "4o", 0.2439, 0.5, 0.5], ["O", "8r", 0.2499, 0.2499, 0.2503]], "relaxed_in": "r²SCAN+U (U = 1.7 eV on Mn and 1.4 eV on Ti)", "starting_structure": "a calculated one from the Materials Project"}, "ground_state": {"method": "r²SCAN+U", "program": "dft", "energy_above_hull_meV_per_atom": 31}, "notes_on_the_results": {"notes": ["By their coarse meshes of k-points, the list's energies can be several meV off.", "The lowest orders that were compared lie within 1 meV per magnetic atom of each other, so in this method the crystal would order only below about 10 K, if at all, unless other pairs of spins couple more strongly.", "The lowest calculated mixture of competing phases rests on the fitted energy of Mn, with which that metal's compounds are usually off by 0.1 eV for each of its atoms, and seldom by over 0.3. Alloys and other metal-rich compounds of Mn are left out in r²SCAN+U, and one of them might lower the mixture.", "The magnetic order is undecided, since the lowest states are too close to rank with confidence. One of them has opposed spins and no net moment, and the values are for another. Spins are opposed in all of the Mn–Ti pairs at 5.97 Å and in none of the Mn–Mn pairs at 8.45 Å.", "This is the lowest state found from eight collinear starts. The list's distances and energies, per Mn or Ti atom, are from rougher runs with fewer k-points, on the structure relaxed from parallel spins. With the two compared states relaxed and with the full k-points, this state lies 0.7 meV per Mn or Ti atom below parallel spins. In the rougher runs, an opposed order at −0.7 meV per Mn or Ti atom has a gap in r²SCAN+U that is 0.06 eV wider than parallel spins'. The list leaves out further states, from −0.3 up.", "The electrons with a U may settle in several states, and this is the lowest that a search found in this cell. The orbitals with a U have less symmetry than the starting structure, and the atoms were free to follow."]}}